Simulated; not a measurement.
{"formula": "BaMo3Se3", "space_group": "P6_3/m", "property": "band gap", "method": {"name": "HSE06, without phonons or spin–orbit coupling", "program": "dft", "known_error": "In our tests HSE06 closed several narrow gaps, of up to 0.3 eV, and an optical one of 0.75 eV. A zero can also be false where the real crystal has a lower symmetry."}, "notes": ["The calculation keeps the crystal's symmetry, so it could miss a gap that needs orbitals or charges to order, or atoms to pair."], "values": {"band_gap_eV": 0.0}, "structure": {"cell": {"a": 9.037, "c": 4.498}, "sites": [["Ba", "2c", "1/3", "2/3", 0.25], ["Mo", "6h", 0.0351, 0.183, 0.25], ["Se", "6h", 0.3724, 0.3009, 0.25]], "relaxed_in": "r²SCAN", "starting_structure": "a calculated one from the Materials Project"}, "ground_state": {"method": "r²SCAN", "program": "dft", "energy_above_hull_meV_per_atom": 61, "band_gap_eV": 0.0, "magnetic_order": "none"}, "run_times": {"this_property": ["HSE06 single point with band energies (14 atoms, 54 k-points, bands at 3 k-points): 1.7 min on 16 vCPUs (AMD EPYC).", "HSE06 single point (14 atoms, 54 k-points): 70 s on 16 vCPUs (AMD EPYC).", "Together these used 46 vCPU-minutes."]}}